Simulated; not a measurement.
{"formula": "Ba2SrPuO6", "space_group": "P2_1/c", "property": "magnetic ground state among collinear orders", "method": {"name": "r²SCAN+U (U = 1 eV on Pu)", "program": "dft", "known_error": "Our tests don't give its error for the magnetic order of a compound of Np or Pu, and it can choose the wrong order, or give one to a crystal that really has none."}, "notes": ["The moments are spins alone, and a site's is that within a sphere whose radius is about 0.4 of its atom's shortest bond.", "A label such as O1 counts that element's sites, in the structure's order.", "The values with spin–orbit coupling rest on a further run, with no atom moved and the spins started along c. All the others leave it out. A small change in an actinide's spin doesn't show that the coupling matters little.", "The moments on plutonium are the spins alone, without the orbital moment, which opposes the spin and is usually as large or larger. The real moments on plutonium, and their order, may be quite different, or they may vanish.", "With spin–orbit coupling a gap in r²SCAN+U is usually too narrow, so it needn't be nearer the real one than the gap without."], "caution": "Some of these results are doubtful; see the notes after them.", "structure": {"cell": {"a": 6.23, "b": 6.259, "c": 10.737, "beta": 124.93}, "sites": [["Ba", "4e", 0.2558, 0.0328, 0.7497], ["Sr", "2a", 0, 0, 0], ["Pu", "2d", 0.5, 0, 0.5], ["O", "4e", 0.1881, 0.0286, 0.2729], ["O", "4e", 0.2746, 0.6895, 0.039], ["O", "4e", 0.3596, 0.2344, 0.0492]], "relaxed_in": "r²SCAN+U (U = 1 eV on Pu)", "starting_structure": "a calculated one from the Alexandria database"}, "values": {"magnetic_order": "antiferromagnetic", "kind_of_order_is_decided_in_this_method": true, "net_moment_μB_per_formula_unit": 0.0, "site_moments_μB": {"Pu": [2.13, -2.13], "O1": [0.08, -0.08], "O2": [0.09, -0.09], "O3": [0.08, -0.08]}, "with_spin_orbit": {"sizes_of_spin_moments_μB": {"Pu": 1.94}}, "without_it_on_the_same_k_points": {"sizes_of_spin_moments_μB": {"Pu": 2.13}}, "list_of_orders": [{"order": "the ground state's order (spins opposed in none of the Pu–Pu pairs at 6.21 Å, all at 6.23 Å and 2/3 at 6.26 Å)", "energy_meV_per_magnetic_atom": -1.2}, {"order": "spins opposed in all of the Pu–Pu pairs at 6.21 Å, all at 6.23 Å and none at 6.26 Å", "energy_meV_per_magnetic_atom": -0.9}, {"order": "spins opposed in half of the Pu–Pu pairs at 6.21 Å, none at 6.23 Å and 2/3 at 6.26 Å", "energy_meV_per_magnetic_atom": -0.6}, {"order": "spins opposed in half of the Pu–Pu pairs at 6.21 Å, all at 6.23 Å and 1/3 at 6.26 Å", "energy_meV_per_magnetic_atom": -0.6}, {"order": "parallel spins", "energy_meV_per_magnetic_atom": 0}]}, "ground_state": {"method": "r²SCAN+U", "program": "dft", "energy_above_hull_meV_per_atom": 0}, "notes_on_the_results": {"notes": ["By their coarse meshes of k-points, the list's energies can be several meV off.", "Spins are parallel out to 6.21 Å, and opposed in all of the Pu–Pu pairs at 6.23 Å and in 2/3 at 6.26 Å. The spins form alternating (100) layers, 5.1 Å apart. With its spins parallel, the net moment is 2.00 μB per formula unit, which counts the spin outside the spheres too.", "This is the lowest state found from nine collinear starts. The list's distances and energies, per Pu, are from rougher runs with fewer k-points, on the structure relaxed from parallel spins. With the full k-points, and relaxed only where that promised a gain, this state lies 1.1 meV per Pu below parallel spins. Relaxing this order promised next to no gain, so its structure is the one to which the parallel start relaxed. The list leaves out further states, from −0.3 up.", "The electrons with a U may settle in several states, and this is the lowest that a search found in this cell.", "The ground state's band edges weren't searched for again with spin–orbit coupling, so its gap with that may be too wide."]}}